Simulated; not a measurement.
{"material": "amorphous SiO₂/largely crystalline HfO₂ with an oxide layer of 75% Yb and 25% Ti", "family": "dipole layers between amorphous silica and largely crystalline hafnia", "design": {"dopant": "Ti", "codopant": "Yb", "share": 75}, "added_cations_1e14_per_cm2": {"Ti": 1.81, "Yb": 5.44}, "method": "Learned potentials made this structure. NEP89 quenched the two films, and PET-MAD relaxed them, and then, with every mass set to 25 u, melted the middle of the stack at 5000 K, held it at 3200 K for 4.5 ps, cooled it to 1400 K in 9 ps and then to 100 K, and relaxed it. r²SCAN in VASP at 420 eV (PAW, Γ point, dipole correction) then relaxed it for up to 12 steps, towards 0.12 eV/Å. Atoms tagged 0 stayed where the potentials put them, and those tagged 2 moved as one body. A threshold shift is the vacuum step of a blank, which is the same stack with a layer of HfO₂, less this stack's. The learned potential is poor for open 4f shells, so it melted Lu in place of Yb, and only the DFT relaxation tells the two apart. There Yb is trivalent, with its 4f electrons held in the core, so their levels are left out of the gap. Our DFT code has no PAW file of Eu, Gd or Yb with 4f in the core, so VASP calculated these cells. The undoped ones are our DFT code's.", "check_against_measurements": {"summary": "This method missed its check against measured shifts twice. At first, against the stack with no layer, only three of La, Al, Y, Mg and Sc had the right sign, where four were asked. The blank was brought in after that, and Ti, Ta, Sr and three lanthanides were tried, the last with Y standing in for them in the melt. Differences between layers were then 0.32 V off (root mean square), where 0.25 was allowed and predicting no change gives 0.44. Against the blank, ten of the 11 shifts were too negative, and two of the three measured as positive weren't reproduced. The most negative shift was about twice the largest reported for it, and for the four new elements with negative measured shifts, differences were no better than predicting none. So the check supports a large change's direction, and not its size. Most measured doses are unknown, and two values are inferred from abstracts. The other elements, and the gap, thickness and energy, are unchecked.", "properties": {"threshold shift": {"bar": "missed, with differences between layers 0.32 V off, where 0.25 was allowed and predicting no change gives 0.44, and two of three measured positive shifts not reproduced", "least_change_taken_as_resolved": "0.75 V"}}}, "limits": "There is no silicon channel, gate metal or fixed charge, and the layer was put at the interface by hand. The potentials have no explicit long-range electrostatics. PET-MAD's energies favour large dipoles more than r²SCAN's do, so it probably exaggerates differences between layers. The slab's free faces can set its gap. The melt's height is fixed by an assumed volume for each oxide, which the added thickness mostly repeats.", "zero_of_the_shifts": "The blank only adds HfO₂ to HfO₂, which should shift nothing, yet its vacuum step lies 0.26 ± 0.05 V from that of the stack with no layer, for an unknown cause. So the zero of these shifts is unsure by about that much, and those from the blank were mostly more negative than the measured ones. This layer's mean shift is negative from the blank and positive from the stack with no layer, so the calculation doesn't show which way it moves a threshold.", "cells": 126, "threshold_shift_V": {"mean": -0.137, "standard_error": 0.068}, "added_thickness_angstrom": {"mean": 2.45, "standard_error": 0.024}, "slab_gap_r2SCAN_plus_HSE06_opening_eV": {"mean": 4.384, "standard_error": 0.065}, "energy_per_cation_from_crystalline_oxide_eV": {"mean": 0.196, "standard_error": 0.033}, "single_cells_shifts_V": [1.03, 0.2, -0.82, 0.58, -0.14, 1.54, 0.62, -1.07, 0.29, -0.85, -1.12, -0.15, -1.03, -0.06, 0.6, -0.59, -0.28, -0.75, 1.38, 0.6, -0.06, 1.72, 1.22, 0.9, 0.49, -0.19, -0.17, -1.08, 0.1, -0.85, 0.51, -1.2, -0.35, -0.21, -0.21, 0.29, -0.68, 0.53, 0.72, 0.1, 0.04, 0.71, -0.16, -1.13, 0.33, -0.05, 0.28, 1.27, -0.83, 0.97, -0.12, -0.73, -1.23, 0.14, 0.9, -0.59, -1.17, -0.6, 0.88, -0.54, -0.2, -0.69, -1.74, -0.73, -0.71, -0.35, -0.31, -0.17, -0.15, -1.5, -0.09, -0.35, -0.64, -1.72, -0.43, 0.13, -1.14, -0.82, 0.95, 0.71, -0.13, -0.27, 0.83, -1.65, -0.91, 0.7, -0.63, -1.48, -0.54, 0.79, 0.68, 0.79, -0.83, 0.64, 0.02, 0.97, -0.62, -1.9, -0.58, -0.85, -0.28, 0.33, 0.59, 0.03, -1.06, 1.53, 0.14, -0.84, -0.49, -0.78, -0.77, 0.81, -0.39, -0.52, -0.13, -0.32, -0.73, 0.0, 0.5, -0.63, 0.13, 0.68, -0.51, 0.03, 0.84, -0.46], "report": "Means over 126 cells, each ± its standard error. Learned potentials melted, quenched and relaxed them, and r²SCAN relaxed their middles further.\nLeft out: 1 because the gap was under 0.2 eV; 1 because an atom of the melt reached an outer face.\nThreshold shift from the blank: −0.14 ± 0.07 V. Single cells scatter by 0.77 V, with quartiles of −0.70, −0.17 and +0.51 V.\nThat is a dipole of −0.05 ± 0.02 D for each added cation, counted positive where the hafnia's side is positive.\nFrom the stack with no layer, the shift would be +0.12 ± 0.08 V. The check against measurements didn't settle which zero is better. The two zeros give opposite signs here.\nFormal ionic charges on the same atoms, with no electronic screening, would give −0.03 ± 0.30 V from the blank.\nMeasured with Ti alone, in other stacks: about +0.25 V for 1 nm of its oxide (Maeng et al., Applied Physics Letters 96, 082905, 2010).\nNo measured shift was compared for Yb.\nTi: effective coordination number 4.4, with Ti–O bonds of 1.88 Å. Of its oxygens, 33% also bind Si and 54% Hf. Its depths have a standard deviation of 1.9 Å.\nYb: effective coordination number 5.1, with Yb–O bonds of 2.20 Å. Of its oxygens, 48% also bind Si and 56% Hf. Its depths have a standard deviation of 2.0 Å.\nAgainst the stack with no layer, Si–O–Si bridges change by −3.6 ± 0.2 a cell, and oxygens on just one Si by +7.2 ± 0.4. Against the blank, whose HfO₂ itself opens about two bridges, they change by −1.5 ± 0.2 and +3.1 ± 0.4.\nThickness added to the stack with no layer: +2.45 ± 0.02 Å. The melt was held 2.52 Å taller, by an assumed 34.8 Å³ for each added cation with its oxygen, so this thickness mostly repeats an input.\nGap of the whole slab: 4.38 ± 0.06 eV, against 5.09 in the blank. It is r²SCAN's mean of 3.11 eV, plus the 1.28 eV that HSE06 adds in 4 of the cells.\nIn r²SCAN the highest filled state lies 92% on O, with 27% in the two unmelted outer layers. In r²SCAN the lowest empty state lies 83% on Ti, 10% on O, with 2% in the two unmelted outer layers. A state's shares are of its weight inside VASP's PAW spheres, and another division would give other shares.\nEnergy to take in a cation from TiO₂ (space group 136, relaxed in r²SCAN in VASP) and Yb₂O₃ (space group 206, relaxed in r²SCAN in VASP): +0.20 ± 0.03 eV. It includes what the fast quench leaves in the glass.\nThe learned potential is poor for open 4f shells, so it melted Lu in place of Yb, and only the DFT relaxation tells the two apart. The undoped ones are our DFT code's.\nr²SCAN's root mean square force on the melted atoms was 0.23 eV/Å before it relaxed them. The largest force left in a cell has a median of 0.20 eV/Å, and is at most 1.36.", "run_times": ["melt and quench of 2 cells with the learned potential PET-MAD, 64 runs (165 atoms): 2,220 to 6,643 s each on 4 vCPUs (AMD EPYC, Intel Xeon).", "r²SCAN relaxation in VASP, 127 runs (165 atoms): 1,233 to 15,288 s each on 16 vCPUs (AMD EPYC, Intel Xeon).", "HSE06 single point in VASP, 4 runs (165 atoms): 1,239 to 1,842 s each on 16 vCPUs (AMD EPYC, Intel Xeon)."]}